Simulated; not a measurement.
{"formula": "SrSn(PO4)2", "space_group": "C2/c", "property": "point defect", "of": {"defect": "Cl on O's site", "site": ["O", "8f", 0.0513, 0.2801, 0.1012]}, "method": {"name": "r²SCAN supercell at one k-point, searched from several starting structures in PBEsol, relaxed in VASP, given its energies by single points in our DFT code, corrected for its size, and set against HSE06's band edges", "program": "VASP 6.6.1 for the supercells' structures, with our DFT code for their energies, our DFT code for the band edges and the permittivity, and pydefect 0.10.1 for the correction", "known_error": "Twenty donors' levels were 0.15 eV from measured ones on average, but the seven deeper than 0.1 eV were 0.4 off and the worst 1.4; formation energies were 0.5 eV off for Schottky and Frenkel pairs, nearly all in halides, and a like calculation of neutral oxygen vacancies was 0.8 eV off. All those tests but the oxygen vacancies' had VASP's energies for the supercells, and not our DFT code's. The cells weren't relaxed again in our DFT code, which would usually change the energies only slightly. A capture's relaxation and emission peak are more sensitive to that."}, "notes": ["The remaining notes are on the crystal's structure and ground state.", "The gap in r²SCAN is typically 20 to 30% too narrow, by our tests."], "caution": "Some of these results are doubtful; see the notes after them.", "structure": {"cell": {"a": 16.746, "b": 5.24, "c": 8.133, "beta": 115.98}, "sites": [["Sr", "4e", 0, 0.6796, 0.25], ["Sn", "4c", 0.25, 0.25, 0], ["P", "8f", 0.1416, 0.2383, 0.258], ["O", "8f", 0.0513, 0.2801, 0.1012], ["O", "8f", 0.1416, 0.0197, 0.8544], ["O", "8f", 0.1584, 0.459, 0.3983], ["O", "8f", 0.2209, 0.2297, 0.2127]], "relaxed_in": "r²SCAN", "starting_structure": "a measured one from the Crystallography Open Database"}, "values": {"host_band_gap_eV": 5.83, "stable_charges": [1, -1], "transition_levels": [{"charges": "+1/-1", "above_valence_band_eV": 4.33, "below_conduction_band_eV": 1.5}], "formation_energy_with_fermi_level_at_valence_band_top_eV": {"+1": -2.0, "0": 2.6, "-1": 6.66}, "formation_energy_with_fermi_level_in_mid_gap_eV": 0.91, "growth_for_these_energies": {"favours_the_defect": "most", "chemical_potentials_from_elements_at_0_K_eV": {"Cl": -1.46, "O": -2.89}, "in_equilibrium_with": ["solid Sr₂P₂O₇ from the Materials Project", "solid SnCl₂ from the Materials Project", "solid SnP₂O₇ from the Materials Project"]}, "capture_of_a_carrier": {"charge_before": -1, "captures": "hole", "zero_phonon_line_eV": 4.06, "relaxation_energy_eV": 1.68, "mean_phonon_energy_meV": 61, "huang_rhys_factor": null, "classical_barrier_to_nonradiative_capture_eV": null, "emission_peak_if_radiative_eV": 2.38, "emission_width_at_300_K_eV": 0.83}}, "ground_state": {"method": "r²SCAN", "program": "our DFT code", "energy_above_hull_meV_per_atom": 0, "magnetic_order": "none"}, "notes_on_the_results": {"notes": ["Charges from +1 to −1 were calculated, in a supercell of 96 atoms whose images lie 9.7 Å apart. There, at one mean-value k-point, away from Γ, VASP relaxed 13 defect structures with PBEsol, and then, with r²SCAN, the best at each charge that the defect held. A relaxation stops, often at its first step in the second functional, once it is predicted to gain under 4 meV more in the first or 8 meV in the second, and that gain is counted. One that runs out of steps may have up to 50 meV left. The size correction (after Kumagai and Oba) uses a static permittivity of 6.5 to 9.5 by axis. Of three sites it is on the one that is lowest at a charge of +1, by 0.84 and 1.41 eV in PBEsol. Its other charges were started only there, and on another site its levels may differ. Of the four sites that O has, only three were calculated.", "Aligned by the mean electrostatic potential, HSE06's valence-band top lies 0.84 eV below r²SCAN's, and its conduction-band bottom 0.30 eV above r²SCAN's, whose gap is 4.69 eV with the supercell's settings. These values leave out spin–orbit coupling, which hardly changes the ground state's gap. Unless it is said below, a deep level stays put while those edges move, so its depth changes by that edge's shift.", "The formation energies and levels are from single points in our DFT code with r²SCAN, at the same k-point, on the structures that VASP relaxed: the perfect cell's and the defect's at charges of +1, 0 and −1. The elements' energies are our DFT code's too, as the chemical potentials are. The structures, the spins, the orbitals that decide which states count and the relaxation that follows a capture are VASP's. So are r²SCAN's own gap and band edges above, and the energy by which the perfect crystal traps a carrier, which therefore compares only roughly with the energies here.", "The level (+1/−1) takes more than one electron at once (negative U), and there the charge 0 lies 0.27 eV higher.", "At a charge of +1, it has 1 P at 2.05 Å, where O had 1 P at 1.51 Å, and lies 0.5 Å off the site. At a charge of −1, it has 3 Sr at 2.81 to 3.04 Å, 7 O at 2.82 to 3.31 Å and 3 P at 2.92 to 3.29 Å, where O had 1 P at 1.51 Å, 2 O at 2.50 to 2.92 Å and 2 Sr at 2.61 to 2.74 Å, and lies 1.4 Å off the site.", "At a charge of −1 the defect can capture a hole from the valence-band top, which frees 4.06 eV. The atoms then move, by 4.7 amu^½ Å in mass-weighted distance, and give 1.68 eV to phonons, so the emission peaks at 2.38 eV. Of that relaxation, 0.36 eV is the correction for the cell's size, mostly for the ions' polarisation beyond it. The motion and its forces are only those within the cell. By the forces that set off that motion, the phonons' mean energy is 61 meV. That makes the band 0.75 eV wide at half its height in the cold, and 0.83 eV at 300 K. The classical barrier to capture and the Huang–Rhys factor are too sensitive to the small forces that were left on the initial structure to be given. Any error in HSE06's gap passes into these energies. This capture is at the level (0/−1), 4.06 eV above the valence-band top and 1.77 eV below the conduction-band bottom. That isn't among the levels above, since the state at a charge of 0 misses being stable by 0.27 eV where it comes nearest. In that state, with one unpaired electron and 83% of the atoms' spin on one P, one Cl and one O, it has 1 P at 2.56 Å, 5 O at 2.93 to 3.03 Å and 3 Sr at 2.94 to 3.11 Å, where O had 1 P at 1.51 Å, 2 O at 2.50 to 2.92 Å and 2 Sr at 2.61 to 2.74 Å, and lies 1.0 Å off the site. Stiff modes rule the phonons' mean energy, so a Huang–Rhys factor made from it would be a lower bound. The hole is taken from its band's edge, though by this method it first traps itself in this crystal, by 0.99 eV, which would lower the zero-phonon line by as much. In our tests in GaN, this method's emission peaks were 0.15 to 0.9 eV too low.", "Cl₂ and O₂ are taken as no richer than at 1000 K and 1 bar, and all else is at 0 K. With the Fermi level less than 2.00 eV above the valence-band top its energy is below zero, so it would form until it had pushed the Fermi level back. The supercell's shape and volume were held, and the strain around this Cl reaches its images, so the formation energies may be too high or too low.", "Only the nearest neighbours are listed, so longer bonds may be left out. HSE06 often makes so wide a gap too narrow, by a few tenths of an eV or, in the widest, by over 2 eV, so levels may lie further from one edge or both than is given, and one just inside the true gap may be missed. The edges' error also passes into the formation energies of charged states, and of those with a shallow or localised carrier."]}, "run_times": {"this_property": ["Our DFT code, r²SCAN single point (24 atoms, 36 k-points): 17 s on 4 vCPUs (AMD EPYC).", "Our DFT code, HSE06 single point (24 atoms, 16 k-points): 40 s on 16 vCPUs (AMD EPYC).", "Our DFT code, r²SCAN single point with band energies (24 atoms, 72 k-points, bands at 4 k-points): 8 s on 16 vCPUs (AMD EPYC).", "Our DFT code, r²SCAN DFPT Γ-point phonons, permittivity and Born charges with their ground state (24 atoms, 36 k-points, further k-points of its own for the field's response): 44 s on 16 vCPUs (AMD EPYC).", "pydefect, finite-size charge corrections, 13 runs: 2 to 5 s each on 4 vCPUs, summing to 44 s.", "Our DFT code, r²SCAN single point, 4 runs (96 atoms, 1 k-point): from 42 s (charged cell) to 74 s (spin-polarised) on 4 vCPUs (Intel Xeon), summing to 3.4 min.", "Its runs, timed or not, include those on the perfect crystal, and any on an element, but not those behind its hull of competing phases."]}}